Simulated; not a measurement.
{"material": "amorphous Ge₁₄Sb₉Te₇₇", "family": "selector and phase-change alloys", "design": {"base": "Te", "second": "Ge", "second_percent": 14, "third": "Sb", "third_percent": 9, "fourth": null, "fourth_percent": 0}, "nominal_atomic_percent": {"Ge": 14.0, "Sb": 9.0, "Te": 77.0}, "method": "One cell of this glass, which learned potentials quenched from the melt and DFT then relaxed. One cell's values scatter about the glass's. The melts were cooled under a load, which was chosen to bring six trial glasses near their measured densities. So fast a quench leaves more disorder than a real glass has, and the composition may really crystallise or unmix. VASP then calculated the cells in r²SCAN+rVV10 at one k-point, without spin. A cell counts as relaxed if no force is over 0.15 eV/Å. A learned potential proposes how the ions follow a strain or a field, and directions in which it slides are pinned. That can leave one cell's modulus a fifth too high. The moduli are Voigt's averages, an upper bound. Neighbours are counted within 0.4 Å of the sum of their covalent radii but not across four-membered rings, and their means are over the atoms. The mean bond length averages each kind of bond's median. The formation energy is from the elements' crystals and molecules, whose runs had their own cutoff and k-meshes, with no correction. The electrons' responses are plain r²SCAN's. The spectrum is of independent electrons on a finer mesh, with the empty bands raised by HSE06's shift. Tauc's line is fitted where α is 100,000 to 400,000 per cm. The index is at 1550 nm, from that spectrum alone. The index leaves out the defects' absorption, below the Tauc gap or under 0.25 eV in r²SCAN. A nearly gapless cell's index can be a fifth from the others'.", "check_against_measurements": {"summary": "Against measurements on chalcogenide films and glasses, this method's mean error, and its root-mean-square error in a change, were: density 3% low and 4% (32 cases, and 1 with no value); Young's modulus 14% low and 20% (32 cases); index 7% high and 11% (18 cases); dielectric constant κ 4% high and 24% (8 cases, and 2 with no value); Tauc gap 22% low and 29% (27 cases). Over amorphous materials of all sorts, they were 1% high and 2% for 50 bond lengths, and 1% high and 13% for 53 coordination numbers. Between like materials the Tauc gap did no better than predicting no change. There were too few cases to judge dielectric constant κ. No formation energy or thermal conductivity was compared.", "properties": {"density": {"bar": "met", "least_change_taken_as_resolved": "10%"}, "Young's modulus": {"bar": "missed, with an error in a change of 20%, against a bar of 13% and 44% for predicting no change", "least_change_taken_as_resolved": "22%"}, "refractive index": {"bar": "missed, with an error in a change of 11%, against a bar of 3.5% and 22% for predicting no change", "least_change_taken_as_resolved": "13%"}, "mean bond length": {"bar": "missed, with an error in a change of 2.7% among films, against a bar of 2% and 22% for predicting no change", "least_change_taken_as_resolved": "4%"}, "mean coordination number": {"bar": "missed, with an error in a change of 13% (15% among films), against a bar of 10% and 69% for predicting no change", "least_change_taken_as_resolved": "17%"}}, "failed": {"Tauc gap, between like materials": "an error in a change of 29%, against a bar of 9% and 24% for predicting no change"}}, "atoms_in_the_cell": {"Ge": 14, "Sb": 8, "Te": 76}, "density_g_per_cm3": 5.602, "youngs_modulus_gpa": 17.189, "mean_coordination": 2.49, "mean_bond_length_angstrom": 2.778, "formation_energy_ev_per_atom": 0.072, "static_dielectric_constant": 38.262, "refractive_index": 4.803, "tauc_gap_ev": 0.672, "bulk_modulus_gpa": 17.044, "shear_modulus_gpa": 6.453, "electronic_dielectric_constant": 18.471, "hse06_gap_between_levels_at_gamma_ev": 0.908, "failures": [], "structure_from_the_learned_potential": {"cubic_cell_side_angstrom": 14.948, "positions_angstrom": {"Ge": [[0.791, 14.322, 4.506], [1.634, 5.15, 11.708], [11.237, 7.551, 12.104], [2.339, 11.251, 3.693], [8.868, 14.095, 10.281], [7.519, 7.497, 13.228], [9.864, 5.744, 14.876], [0.896, 4.668, 5.18], [5.49, 9.753, 2.462], [4.106, 7.609, 8.393], [0.36, 12.208, 11.596], [9.597, 10.944, 8.029], [11.021, 14.295, 8.948], [5.39, 0.405, 11.765]], "Sb": [[11.966, 11.241, 14.178], [13.233, 6.308, 1.6], [11.955, 0.634, 4.778], [11.314, 1.683, 13.702], [4.728, 13.061, 14.791], [6.358, 10.543, 10.39], [8.041, 12.473, 2.441], [13.614, 2.322, 8.066]], "Te": [[2.11, 8.756, 9.68], [10.864, 9.471, 2.671], [2.311, 2.533, 5.874], [6.436, 13.1, 12.517], [8.752, 5.511, 12.041], [13.697, 10.552, 10.378], [5.724, 3.515, 3.041], [9.462, 14.533, 13.5], [13.957, 14.745, 6.568], [9.953, 12.034, 11.702], [6.902, 2.116, 8.892], [7.041, 7.749, 2.936], [1.173, 4.543, 2.573], [9.541, 3.015, 0.535], [11.114, 12.954, 4.169], [13.763, 14.453, 2.291], [10.534, 1.353, 7.297], [14.39, 2.947, 14.837], [4.91, 0.22, 9.224], [11.855, 12.182, 7.627], [0.868, 7.2, 5.956], [1.194, 6.7, 13.773], [5.339, 8.554, 12.304], [4.86, 5.13, 8.885], [9.708, 8.782, 13.992], [8.195, 5.572, 8.984], [3.781, 6.387, 14.848], [10.481, 13.545, 1.29], [13.11, 3.572, 2.36], [3.259, 0.461, 13.333], [3.011, 13.847, 6.435], [9.478, 9.573, 10.274], [0.746, 6.217, 9.525], [11.965, 8.756, 5.792], [2.886, 13.503, 2.452], [14.173, 13.162, 13.818], [8.189, 1.759, 3.769], [12.435, 7.776, 8.372], [6.246, 9.0, 8.005], [1.067, 11.427, 0.273], [4.801, 14.569, 4.33], [12.981, 4.353, 10.423], [5.177, 3.96, 5.767], [6.505, 14.668, 1.542], [7.617, 12.643, 8.276], [3.777, 5.693, 2.719], [2.887, 9.317, 1.984], [0.254, 2.895, 11.662], [3.444, 10.943, 6.183], [9.543, 3.929, 4.929], [10.935, 5.439, 8.185], [0.603, 10.587, 7.018], [13.116, 0.198, 10.5], [14.795, 11.664, 4.519], [1.546, 2.527, 8.589], [6.07, 10.995, 4.652], [7.621, 5.614, 6.005], [7.532, 0.055, 5.826], [12.482, 5.661, 13.849], [3.548, 7.725, 5.792], [6.955, 6.173, 0.583], [13.371, 4.193, 5.816], [9.26, 9.27, 6.052], [3.62, 3.141, 14.333], [4.126, 4.321, 11.608], [0.76, 14.088, 9.89], [3.649, 11.541, 9.814], [13.5, 9.215, 12.775], [10.733, 2.582, 11.061], [2.618, 11.265, 12.559], [0.912, 0.898, 1.107], [7.032, 2.457, 11.826], [6.761, 10.835, 0.411], [10.583, 6.654, 2.623], [6.582, 2.896, 14.748], [13.331, 9.972, 1.419]]}}, "structure_relaxed_by_dft": {"cubic_cell_side_angstrom": 15.131, "positions_angstrom": {"Ge": [[0.711, 14.436, 4.464], [1.665, 5.233, 11.921], [11.175, 7.512, 12.073], [2.338, 11.38, 3.817], [9.078, 14.221, 10.467], [7.541, 7.414, 13.372], [9.963, 5.759, 14.874], [0.901, 4.868, 5.299], [5.524, 9.943, 2.511], [4.181, 7.715, 8.476], [0.431, 12.27, 11.837], [9.798, 11.073, 8.161], [11.265, 14.396, 9.129], [5.496, 0.308, 11.946]], "Sb": [[12.095, 11.345, 14.402], [13.328, 6.418, 1.363], [12.018, 0.485, 4.999], [11.559, 1.771, 13.581], [4.997, 13.079, 15.007], [6.464, 10.684, 10.591], [7.996, 13.171, 2.947], [13.904, 2.328, 8.094]], "Te": [[2.193, 8.889, 9.801], [10.787, 9.526, 2.58], [2.443, 2.813, 5.962], [6.701, 13.274, 12.752], [8.847, 5.542, 12.072], [13.981, 10.572, 10.633], [5.733, 3.684, 3.146], [9.89, 14.682, 13.714], [14.176, 14.895, 6.648], [10.15, 12.183, 11.93], [6.695, 2.169, 8.952], [6.93, 7.854, 2.973], [1.137, 4.74, 2.67], [9.862, 3.021, 0.42], [11.427, 12.903, 4.403], [13.953, 14.675, 2.338], [10.752, 1.28, 7.483], [14.534, 2.94, 15.075], [5.009, 15.093, 9.41], [12.091, 12.281, 7.785], [0.807, 7.398, 6.103], [1.311, 6.963, 13.873], [5.457, 8.429, 12.237], [4.998, 5.209, 8.946], [9.718, 8.799, 13.995], [8.089, 5.754, 8.964], [3.779, 6.513, 15.077], [10.586, 13.755, 1.806], [13.23, 3.732, 2.335], [3.353, 0.502, 13.506], [2.988, 13.951, 6.535], [9.595, 9.723, 10.405], [0.87, 6.368, 9.719], [11.993, 8.795, 5.703], [2.87, 13.596, 2.442], [14.379, 13.205, 14.058], [8.279, 1.97, 3.635], [12.59, 7.91, 8.267], [6.178, 9.319, 8.066], [1.006, 11.507, 0.359], [4.492, 14.836, 4.394], [13.018, 4.345, 10.443], [5.271, 4.251, 5.888], [6.415, 15.018, 1.523], [7.856, 12.808, 8.408], [3.778, 5.831, 2.759], [2.917, 9.445, 2.155], [0.226, 3.008, 11.749], [3.521, 11.029, 6.205], [9.672, 3.891, 5.102], [11.003, 5.62, 8.361], [0.606, 10.699, 7.131], [13.357, 0.116, 10.684], [14.956, 11.744, 4.626], [1.625, 2.643, 8.65], [5.969, 11.347, 4.669], [7.823, 5.778, 5.987], [8.044, 14.901, 5.33], [12.526, 5.622, 13.84], [3.514, 7.823, 5.863], [7.0, 6.023, 0.586], [13.585, 4.202, 5.925], [9.342, 9.454, 6.161], [3.741, 3.138, 14.413], [4.141, 4.286, 11.832], [0.767, 14.19, 10.127], [3.723, 11.805, 10.16], [13.47, 9.259, 12.985], [10.809, 2.595, 10.929], [2.695, 11.376, 12.846], [0.928, 0.985, 1.179], [7.113, 2.393, 11.845], [6.813, 10.951, 0.503], [10.714, 6.708, 2.476], [7.024, 3.019, 14.875], [13.337, 10.051, 1.543]]}}, "run_times": ["melt and quench on a learned NEP in LAMMPS, and an anneal on PET-MAD-S 1.6, 6 runs (97 to 102 atoms): 779 to 1,205 s each on 4 vCPUs (AMD EPYC).", "r²SCAN+rVV10 relaxation in VASP, 6 runs (97 to 102 atoms): 715 to 3,438 s each on 16 vCPUs (AMD EPYC, Intel Xeon).", "r²SCAN response to a field in VASP, with no result: 143 s on 16 vCPUs (AMD EPYC).", "r²SCAN+rVV10 elastic constants in VASP, 6 runs (97 to 102 atoms): 1,129 to 1,974 s each on 16 vCPUs (AMD EPYC).", "HSE06 levels in VASP, 4 runs (97 to 102 atoms): 169 to 335 s each on 16 vCPUs (AMD EPYC, Intel Xeon).", "r²SCAN optical spectrum in VASP, 4 runs (97 to 102 atoms): 433 to 1,160 s each on 16 vCPUs (AMD EPYC, Intel Xeon).", "r²SCAN response to a field in VASP, 3 runs (98 to 102 atoms): 2,734 to 4,497 s each on 16 vCPUs (AMD EPYC, Intel Xeon).", "r²SCAN+rVV10 force constants in VASP, 3 runs (98 to 102 atoms): 459 to 752 s each on 16 vCPUs (AMD EPYC, Intel Xeon)."]}